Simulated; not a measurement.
{"formula": "Sc5Ga", "space_group": "Cmmm", "property": "Bader charges", "method": {"name": "r²SCAN, with Bader's analysis of the density", "program": "our DFT code", "known_error": "In our tests on over 100 crystals, our DFT code's and VASP's mean charges of an element differed by 0.01 e in the median, and by about 0.3 e at most, in perchlorates, where our DFT code's match a calculation with all the electrons."}, "notes": ["A Bader charge is not an oxidation state: in a salt it's usually smaller, and in an alloy it also counts how the atoms share the space.", "Our own script averages the atoms' charges, and gives any maximum of the density on a bond between two like atoms of a non-metal or metalloid to those atoms.", "Electrons between the atoms, as in an electride, count as an atom's unless the density has a maximum there."], "caution": "Some of these results are doubtful; see the notes after them.", "structure": {"cell": {"a": 4.429, "b": 13.783, "c": 4.422}, "sites": [["Sc", "2a", 0, 0, 0], ["Sc", "4i", 0, 0.3354, 0], ["Sc", "4j", 0, 0.1569, 0.5], ["Ga", "2c", 0.5, 0, 0.5]], "relaxed_in": "r²SCAN", "starting_structure": "a calculated one from the Alexandria database"}, "values": {"mean_charges_e": {"Sc": null, "Ga": -2.36}, "mean_basin_volumes_Å3": {"Sc": 19.0, "Ga": 35.5}, "electrons_outside_the_atoms_per_formula_unit": null}, "ground_state": {"method": "r²SCAN", "program": "our DFT code", "energy_above_hull_meV_per_atom": 78, "magnetic_order": "antiferromagnetic"}, "notes_on_the_results": {"notes": ["The density has maxima away from the nuclei, whose 0.53 electrons per formula unit belong to no atom.", "Some are so faint that a small change of the density could remove them. Sc has +0.58 e with them and about +0.47 without, so its charge is not settled.", "The basins leave out 3% of the cell, where the density is under 0.001 electrons per bohr³ or belongs to no atom.", "The remaining notes are on the crystal's structure and ground state.", "DFT often gives a metal weak moments that the real one lacks, so this one's may not be real.", "In its magnetic order, a distortion shifts atoms by up to 0.03 Å, which is averaged out in the structure that is given."]}, "run_times": {"this_property": ["Our DFT code, r²SCAN single point with Bader charges (12 atoms, 384 k-points, spin-polarised): 66 s on 16 vCPUs (AMD EPYC)."]}}